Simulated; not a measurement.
{"material": "HfO2 with La on 6.25% of the cation sites, Al on 6.25% of the cation sites and compensating vacancies on 3.12% of the O sites, stress-free", "series": ["Fluorite oxides with 2 La on cation sites, 2 Al on cation sites and 2 anion vacancies, in a cell of 32 formula units, stress-free: the host changes", "HfO2 with n La on cation sites, n Al on cation sites and n anion vacancies, in a cell of 32 formula units, stress-free: the number n changes", "HfO2 with 2 La on cation sites, 2 X on cation sites and 2 anion vacancies, in a cell of 32 formula units, stress-free: the element X changes"], "method": "Plane-wave PAW DFT in our DFT code, with static nuclei, in a neutral periodic cell of 32 formula units, Hf28La2Al2O62. Structures were searched with the learned potential PET-MAD, which also proposed the steps, and relaxed on r²SCAN+rVV10's forces at the k-point (¼, ¼, ¼). Values in r²SCAN, PBEsol and LDA are each relaxed again in that functional, on its own lattice, and HSE06's are single points on the r²SCAN+rVV10 structures. Energies, gaps and charges are taken on four k-points that include Γ, after a search for lower electronic states, which also tries spin in the main method, and in the others if the gap is narrow. A gap is between the last filled and the first empty level there, a defect's included. The smooth cutoff is centred at 570 eV, or 510 eV in HSE06. The cell's edges are free and its angles held, but for the monoclinic phase's own. The polar phase's long axis is a, its polar and spacer layers alternate along b, and its polar axis is c. Space groups are those of the pure oxides. Each phase was tested for a plateau by relaxing its atoms further, towards 0.001 eV/Å, and then its cell if they moved, and any fall of over 0.5 meV per formula unit was kept. The cations are in one fixed quasi-random arrangement. Coordinations are Hoppe's effective ones, with their weighted bond lengths. PET-MAD tried each compensating vacancy or guest anion on each site in turn, separately in each stress-free phase. With several such vacancies that reaches only a few of their arrangements, so a phase's lowest one may lie several to tens of meV per formula unit under the one that is given. The search for the tetragonal phase leans against forms in which Hf and Zr lose their eighth bond, and of two searches for a sevenfold phase, one that keeps it whole is preferred to one that half collapses. Two cells' levels are lined up by the mean electrostatic potential at their O atoms. There is no vibrational, surface or interface energy.", "known_errors": ["The checks against measurements give mean differences, for r²SCAN+rVV10 unless another method is named. Our marks were set beforehand. A value's is in brackets, and changes between compositions or stresses have to be within 50% of their size, with 80% going the right way.", "The polar phase's lattice constants, against measured ones of HfO2 with Ce, Y or Zr and of ZrO2: 0.6% off on 16 values (mark 1%). This met our marks.", "The HSE06 gap, against a film of Hf0.5Zr0.5O2: 6% too high on 1 value (mark 10%). This met our marks.", "The tetragonal phase's energy over the monoclinic's at 0 K, against the heats of that change in hot HfO2 and ZrO2: 28% too high on 2 values (mark 30%); the change is 98% off. This missed our marks.", "Whether the dopants with which one lab found a high remanent polarisation (Y, La, Sr, Ba, Nd, Sm and Er) favour polar over monoclinic HfO2, at 6.25%, more than those with a low one (Al, Ga, In, Mg, Co and Ni): 42 of 42 pairs go the right way. This met our marks. The order within either group wasn't tested.", "Which way HfO2's phases move with more Y, Sr, Ba, Mg or Ce, against experiment: 5 of 6 go the right way. This met our marks. The wrong one is Mg's.", "Other dopants weren't checked, nor the effects of vacancies or strain.", "VASP's r²SCAN+rVV10 differs by 6% on 23 energies (of 36 meV per formula unit on average).", "In undoped crystals, on 33 energies (of 47 meV per formula unit on average), the differences from the RPA are 6% for r²SCAN+rVV10, 33% for r²SCAN, 13% for PBEsol, 35% for LDA and 50% for HSE06.", "A doped cell's stress-free phases are searched twice, the second time harder. So a lower form may remain.", "Another quasi-random arrangement of the dopants changed 84 energies between phases by 24% on average, and 28 meV per formula unit at most."], "doubts": ["Some of these results are doubtful; see the notes after them."], "energy_over_the_polar_phase_meV_per_formula_unit": {"monoclinic (P2₁/c)": {"r²SCAN+rVV10": -19.0, "r²SCAN": -30.8, "PBEsol": -30.9, "LDA": -21.5, "HSE06": -39.2, "methods_agree_on_the_sign": "yes"}, "antipolar orthorhombic (Pbca)": {"r²SCAN+rVV10": -9.6, "r²SCAN": -3.7, "PBEsol": -6.0, "LDA": -9.5, "HSE06": 0.2, "methods_agree_on_the_sign": "too close to tell"}, "tetragonal (P4₂/nmc)": {"r²SCAN+rVV10": -44.9, "r²SCAN": -39.6, "PBEsol": -36.5, "LDA": -45.5, "HSE06": -37.9, "methods_agree_on_the_sign": "yes"}, "non-polar orthorhombic (Pbcn)": {"r²SCAN+rVV10": 50.4, "r²SCAN": 15.7, "PBEsol": 51.9, "HSE06": -0.8, "methods_agree_on_the_sign": "too close to tell among these, but there is no value in LDA"}}, "lowest_of_these": {"r²SCAN+rVV10": "tetragonal", "r²SCAN": "tetragonal", "PBEsol": "tetragonal", "LDA": "tetragonal", "HSE06": "monoclinic or tetragonal (within 2 meV)"}, "r²SCAN+rVV10_over_the_polar_phase_in_two_other_quasi_random_arrangements_searched_once_meV_per_formula_unit": [{"monoclinic": -23.4, "antipolar": -23.7, "tetragonal": -36.1}, {"monoclinic": -44.7, "antipolar": -10.2, "tetragonal": -23.9, "Pbcn": 49.7}], "changes": {"from": "HfO2, stress-free", "the monoclinic (P2₁/c) phase's energy over the polar phase's, in meV per formula unit": {"r²SCAN+rVV10": 25.2, "r²SCAN": 30.9, "PBEsol": 29.9, "LDA": 28.1, "HSE06": 30.1, "methods_agree_on_the_sign": "yes"}, "the antipolar orthorhombic (Pbca) phase's energy over the polar phase's, in meV per formula unit": {"r²SCAN+rVV10": 10.2, "r²SCAN": 12.3, "PBEsol": 10.7, "LDA": 9.1, "HSE06": 13.6, "methods_agree_on_the_sign": "yes"}, "the tetragonal (P4₂/nmc) phase's energy over the polar phase's, in meV per formula unit": {"r²SCAN+rVV10": -126.2, "r²SCAN": -122.3, "PBEsol": -111.8, "LDA": -113.8, "HSE06": -115.1, "methods_agree_on_the_sign": "yes"}, "the non-polar orthorhombic (Pbcn) phase's energy over the polar phase's, in meV per formula unit": {"r²SCAN+rVV10": -15.5, "r²SCAN": -4.7, "PBEsol": -10.7, "HSE06": 3.3, "methods_agree_on_the_sign": "no among these, but there is no value in LDA"}, "the polar phase's gap, in eV": {"r²SCAN+rVV10": -0.84, "r²SCAN": -0.75, "PBEsol": -0.71, "LDA": -0.75, "HSE06": -0.87, "methods_agree_on_the_sign": "yes"}, "the polar phase's last filled and first empty levels, in eV": {"HSE06": [0.16, -0.71]}}, "phases": {"polar orthorhombic (Pca2₁)": {"search": "PET-MAD relaxed 275 starts, of which 201 kept this phase, and r²SCAN+rVV10 refined 18.", "r²SCAN+rVV10": {"a_b_c_A": [5.247, 5.039, 5.084], "volume_per_cation_site_A3": 33.6, "by_element": {"La": {"coordination": 7.2, "bond_A": 2.423, "bader_charge_e": 2.15}, "Hf": {"coordination": 6.4, "bond_A": 2.119, "bader_charge_e": 2.72}, "Al": {"coordination": 4.8, "bond_A": 1.89, "bader_charge_e": 2.59}, "O": {"coordination": 3.2, "bond_A": 2.108, "bader_charge_e": -1.38}}, "mean_anion_shifts_from_fluorite_A": {"tetragonal_along_a": 0.333, "polar_along_c": 0.192, "antipolar_along_c": 0.217}, "rms_shift_from_the_pure_phase_A": 0.28}, "r²SCAN": {"a_b_c_A": [5.27, 5.052, 5.099]}, "PBEsol": {"a_b_c_A": [5.241, 5.039, 5.081]}, "LDA": {"a_b_c_A": [5.188, 4.998, 5.037]}, "gap_eV": {"r²SCAN+rVV10": 4.14, "r²SCAN": 4.23, "PBEsol": 3.67, "LDA": 3.62, "HSE06": 5.27}, "lowest_sites_found": [{"what": "anion vacancy", "bonded_sites": ["Al", "Hf", "Hf"], "nearest_dopant_A": 2.1, "nearest_vacancy_A": 5.2}, {"what": "anion vacancy", "bonded_sites": ["Hf", "Hf", "Hf"], "nearest_dopant_A": 3.7, "nearest_vacancy_A": 5.2}]}, "monoclinic (P2₁/c)": {"search": "PET-MAD relaxed 171 starts, of which 168 kept this phase, and r²SCAN+rVV10 refined 17.", "r²SCAN+rVV10": {"a_b_c_A": [5.272, 5.094, 5.18], "angles_deg": [90.0, 90.0, 98.1], "volume_per_cation_site_A3": 34.43, "by_element": {"La": {"coordination": 6.9, "bond_A": 2.398, "bader_charge_e": 2.14}, "Hf": {"coordination": 6.5, "bond_A": 2.121, "bader_charge_e": 2.71}, "Al": {"coordination": 4.6, "bond_A": 1.893, "bader_charge_e": 2.59}, "O": {"coordination": 3.2, "bond_A": 2.111, "bader_charge_e": -1.38}}}, "r²SCAN": {"a_b_c_A": [5.298, 5.116, 5.189], "angles_deg": [90.0, 90.0, 98.4]}, "PBEsol": {"a_b_c_A": [5.277, 5.104, 5.177], "angles_deg": [90.0, 90.0, 98.5]}, "LDA": {"a_b_c_A": [5.219, 5.053, 5.138], "angles_deg": [90.0, 90.0, 98.3]}, "gap_eV": {"r²SCAN+rVV10": 4.57, "r²SCAN": 4.65, "PBEsol": 4.07, "LDA": 3.97, "HSE06": 5.69}, "last_filled_and_first_empty_levels'_shifts_from_the_polar_phase_eV": {"HSE06": [-0.14, 0.28]}, "lowest_sites_found": [{"what": "anion vacancy", "bonded_sites": ["Al", "Hf", "Hf"], "nearest_dopant_A": 2.1, "nearest_vacancy_A": 8.5}, {"what": "anion vacancy", "bonded_sites": ["Al", "Hf", "Hf"], "nearest_dopant_A": 2.1, "nearest_vacancy_A": 8.5}]}, "antipolar orthorhombic (Pbca)": {"search": "PET-MAD relaxed 171 starts, of which 170 kept this phase, and r²SCAN+rVV10 refined 18.", "r²SCAN+rVV10": {"a_b_c_A": [5.187, 5.027, 5.096], "volume_per_cation_site_A3": 33.22, "by_element": {"La": {"coordination": 6.8, "bond_A": 2.411, "bader_charge_e": 2.14}, "Hf": {"coordination": 6.5, "bond_A": 2.124, "bader_charge_e": 2.72}, "Al": {"coordination": 5.3, "bond_A": 1.932, "bader_charge_e": 2.59}, "O": {"coordination": 3.3, "bond_A": 2.115, "bader_charge_e": -1.38}}}, "r²SCAN": {"a_b_c_A": [5.201, 5.04, 5.111]}, "PBEsol": {"a_b_c_A": [5.183, 5.027, 5.093]}, "LDA": {"a_b_c_A": [5.137, 4.988, 5.047]}, "gap_eV": {"r²SCAN+rVV10": 4.45, "r²SCAN": 4.49, "PBEsol": 3.94, "LDA": 3.92, "HSE06": 5.61}, "last_filled_and_first_empty_levels'_shifts_from_the_polar_phase_eV": {"HSE06": [-0.02, 0.32]}, "lowest_sites_found": [{"what": "anion vacancy", "bonded_sites": ["Al", "Hf", "Hf"], "nearest_dopant_A": 2.1, "nearest_vacancy_A": 4.7}, {"what": "anion vacancy", "bonded_sites": ["Hf", "Hf", "La"], "nearest_dopant_A": 2.0, "nearest_vacancy_A": 4.7}]}, "tetragonal (P4₂/nmc)": {"search": "PET-MAD relaxed 235 starts, of which 190 kept this phase, and r²SCAN+rVV10 refined 10.", "r²SCAN+rVV10": {"a_b_c_A": [5.078, 5.144, 5.089], "volume_per_cation_site_A3": 33.24, "by_element": {"La": {"coordination": 7.6, "bond_A": 2.469, "bader_charge_e": 2.16}, "Hf": {"coordination": 6.6, "bond_A": 2.128, "bader_charge_e": 2.73}, "Al": {"coordination": 4.0, "bond_A": 1.799, "bader_charge_e": 2.58}, "O": {"coordination": 3.1, "bond_A": 2.104, "bader_charge_e": -1.38}}, "rms_shift_from_the_pure_phase_A": 0.41, "share_of_Hf_and_Zr_with_eight_bonds_of_those_that_vacancies_allow": 0.29}, "r²SCAN": {"a_b_c_A": [5.089, 5.167, 5.102]}, "PBEsol": {"a_b_c_A": [5.076, 5.139, 5.086]}, "LDA": {"a_b_c_A": [5.035, 5.088, 5.043]}, "gap_eV": {"r²SCAN+rVV10": 4.54, "r²SCAN": 4.54, "PBEsol": 4.04, "LDA": 4.06, "HSE06": 5.66}, "last_filled_and_first_empty_levels'_shifts_from_the_polar_phase_eV": {"HSE06": [-0.18, 0.2]}, "lowest_sites_found": [{"what": "anion vacancy", "bonded_sites": ["Hf", "Hf", "Hf", "Hf"], "nearest_dopant_A": 4.0, "nearest_vacancy_A": 5.7}, {"what": "anion vacancy", "bonded_sites": ["Hf", "Hf", "Hf", "La"], "nearest_dopant_A": 2.1, "nearest_vacancy_A": 5.7}]}, "non-polar orthorhombic (Pbcn)": {"search": "PET-MAD relaxed 275 starts, of which 192 kept this phase, and r²SCAN+rVV10 refined 18.", "r²SCAN+rVV10": {"a_b_c_A": [5.631, 4.944, 5.202], "volume_per_cation_site_A3": 36.21, "by_element": {"La": {"coordination": 5.7, "bond_A": 2.369, "bader_charge_e": 2.16}, "Hf": {"coordination": 5.7, "bond_A": 2.076, "bader_charge_e": 2.73}, "Al": {"coordination": 4.4, "bond_A": 1.84, "bader_charge_e": 2.59}, "O": {"coordination": 2.8, "bond_A": 2.063, "bader_charge_e": -1.38}}}, "r²SCAN": {"a_b_c_A": [5.683, 4.939, 5.229]}, "PBEsol": {"a_b_c_A": [5.637, 4.946, 5.201]}, "gap_eV": {"r²SCAN+rVV10": 4.52, "r²SCAN": 4.61, "PBEsol": 4.07, "HSE06": 5.66}, "last_filled_and_first_empty_levels'_shifts_from_the_polar_phase_eV": {"HSE06": [-0.36, 0.03]}, "lowest_sites_found": [{"what": "anion vacancy", "bonded_sites": ["Al", "Hf", "La"], "nearest_dopant_A": 2.0, "nearest_vacancy_A": 2.6}, {"what": "anion vacancy", "bonded_sites": ["Al", "Hf", "Hf"], "nearest_dopant_A": 2.2, "nearest_vacancy_A": 2.6}]}}, "r²SCAN+rVV10_structure_of_the_polar_phase": {"cell_A": [[10.493, 0.0, 0.0], [0.0, 10.079, 0.0], [0.0, 0.0, 10.167]], "fractional_positions": {"La": "0.9944 0.9929 0.9999; 0.5013 0.5137 0.5151", "Hf": "0.0199 0.0090 0.4924; 0.9875 0.2459 0.2527; 0.9771 0.2405 0.7485; 0.0164 0.5036 0.0106; 0.0198 0.5038 0.5026; 0.9939 0.7369 0.2503; 0.0144 0.7404 0.7485; 0.2415 0.0098 0.2445; 0.2257 0.0227 0.7583; 0.2684 0.2523 0.0177; 0.2662 0.2373 0.4930; 0.2310 0.4939 0.7610; 0.2724 0.7318 0.9905; 0.2635 0.7405 0.4832; 0.5003 0.9994 0.0059; 0.5208 0.0044 0.4965; 0.4879 0.2533 0.2524; 0.4816 0.2380 0.7543; 0.5162 0.5144 0.9846; 0.4859 0.7439 0.2421; 0.7357 0.0123 0.2445; 0.7276 0.0122 0.7645; 0.7596 0.2542 0.0086; 0.7641 0.2396 0.4955; 0.7320 0.5102 0.2424; 0.7435 0.5095 0.7526; 0.7615 0.7408 0.9885; 0.7660 0.7324 0.4800", "Al": "0.2196 0.4989 0.2624; 0.5044 0.7615 0.7564", "O": "0.1371 0.1455 0.1285; 0.1192 0.1429 0.3722; 0.1295 0.1457 0.6210; 0.1138 0.1444 0.8649; 0.0734 0.4122 0.1869; 0.1864 0.4082 0.4256; 0.0648 0.4073 0.6805; 0.1784 0.4025 0.9303; 0.1541 0.6339 0.1309; 0.1103 0.6393 0.3794; 0.1584 0.6301 0.6258; 0.1145 0.6320 0.8809; 0.0882 0.8931 0.1833; 0.1856 0.9080 0.4165; 0.0973 0.8932 0.6479; 0.1639 0.8762 0.8878; 0.3892 0.1224 0.1318; 0.3668 0.0982 0.3775; 0.3802 0.0870 0.6329; 0.3538 0.1110 0.8864; 0.3183 0.3626 0.1851; 0.4331 0.3209 0.4303; 0.3257 0.3478 0.6666; 0.4320 0.3413 0.9289; 0.4063 0.6299 0.1018; 0.3455 0.6135 0.3481; 0.3965 0.7051 0.6306; 0.3647 0.5964 0.8653; 0.3383 0.8698 0.1330; 0.4281 0.8464 0.4109; 0.4210 0.8532 0.8834; 0.6331 0.1473 0.1253; 0.6170 0.1377 0.3727; 0.6309 0.1457 0.6258; 0.6022 0.1364 0.8766; 0.5704 0.4127 0.1665; 0.6845 0.3960 0.4078; 0.5744 0.4068 0.7098; 0.6911 0.4250 0.9342; 0.6434 0.6468 0.1124; 0.6234 0.6540 0.3599; 0.6677 0.6363 0.6188; 0.6121 0.6582 0.8588; 0.5752 0.9087 0.1771; 0.6862 0.9073 0.4239; 0.5901 0.8936 0.6716; 0.6707 0.9127 0.9378; 0.8746 0.1248 0.1345; 0.8679 0.1059 0.3765; 0.8829 0.0882 0.6300; 0.8452 0.1328 0.8731; 0.8311 0.3582 0.1699; 0.9369 0.3367 0.4312; 0.8209 0.3480 0.6645; 0.9334 0.3475 0.9231; 0.8910 0.6189 0.1203; 0.8673 0.5975 0.3699; 0.9070 0.6395 0.6167; 0.8736 0.6136 0.8731; 0.8357 0.8581 0.1468; 0.9300 0.8432 0.4197; 0.8751 0.8647 0.8180"}}, "notes_on_the_results": {"doubts": ["The cell that is listed as the polar phase is strongly distorted, and lies 27% of the way to the tetragonal phase. The other energies count from it.", "The cell that is listed as tetragonal is so only on average. It has distorted with the cell's own period, and only 29% of the Hf and Zr that could have eight bonds keep them. An undistorted tetragonal phase would lie higher.", "In LDA, the Pbcn phase relaxed to a structure nearer to the tetragonal phase. It ended 0.38 Å rms from the pure tetragonal phase, with 4 atoms over 0.7 Å from its sites, and 18% of the way to the antipolar phase."]}, "run_times": ["one phase's search with PET-MAD, and its r²SCAN+rVV10 relaxations in our DFT code, 20 runs (94 atoms): 759 to 6,325 s each on 8 vCPUs (AMD EPYC, Intel Xeon).", "tighter r²SCAN+rVV10 relaxations of the phases in our DFT code, 14 runs (94 atoms): 58 to 324 s each on 8 vCPUs (AMD EPYC, Intel Xeon).", "r²SCAN+rVV10 single points in our DFT code, with a search for lower electronic states and Bader charges (94 atoms): 5,974 s on 8 vCPUs (Intel Xeon).", "the phases, bands and saddle relaxed again in r²SCAN, in our DFT code, with steps from PET-MAD (94 atoms): 2,112 s on 8 vCPUs (Intel Xeon).", "tighter r²SCAN relaxations of the phases in our DFT code (94 atoms): 1,052 s on 8 vCPUs (Intel Xeon).", "r²SCAN single points in our DFT code, with a search for lower electronic states (94 atoms): 1,328 s on 8 vCPUs (Intel Xeon).", "the phases, bands and saddle relaxed again in PBEsol, in our DFT code, with steps from PET-MAD (94 atoms): 941 s on 8 vCPUs (AMD EPYC).", "tighter PBEsol relaxations of the phases in our DFT code (94 atoms): 215 s on 8 vCPUs (AMD EPYC).", "PBEsol single points in our DFT code, with a search for lower electronic states (94 atoms): 196 s on 8 vCPUs (AMD EPYC).", "the phases, bands and saddle relaxed again in LDA, in our DFT code, with steps from PET-MAD (94 atoms): 2,191 s on 8 vCPUs (Intel Xeon).", "tighter LDA relaxations of the phases in our DFT code (94 atoms): 404 s on 8 vCPUs (Intel Xeon).", "LDA single points in our DFT code, with a search for lower electronic states (94 atoms): 115 s on 8 vCPUs (AMD EPYC).", "HSE06 single points in our DFT code, with a search for lower electronic states (94 atoms): 2,331 s on 16 vCPUs (AMD EPYC).", "r²SCAN+rVV10 single points in our DFT code, with a search for lower electronic states, 2 runs (94 atoms): 223 to 292 s each on 16 vCPUs (Intel Xeon)."]}